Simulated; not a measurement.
{"material": "Al0.75Sc0.25N with Mg on 8.33% of the cation sites and Si on 8.33% of the cation sites, stress-free", "series": ["Wurtzites with 4 Mg on cation sites and 4 Si on cation sites, in a cell of 48 formula units, stress-free: the host changes", "Al0.75Sc0.25N with 4 Mg on cation sites and 4 X on cation sites, in a cell of 48 formula units, stress-free: the element X changes", "Al0.75Sc0.25N with n Mg on cation sites and n Si on cation sites, in a cell of 48 formula units, stress-free: the number n changes", "Al0.75Sc0.25N with 4 X on cation sites and 4 Si on cation sites, in a cell of 48 formula units, stress-free: the element X changes"], "method": "Plane-wave PAW DFT in our DFT code, with static nuclei, in a neutral periodic cell of 48 formula units, Al28Sc12Si4Mg4N48. Structures were searched with the learned potential PET-MAD, which also proposed the steps, and relaxed on r²SCAN+rVV10's forces at the k-point (¼, ¼, ¼). Values in r²SCAN, PBEsol and LDA are each relaxed again in that functional, on its own lattice, and HSE06's are single points on the r²SCAN+rVV10 structures. Energies, gaps and charges are taken on four k-points that include Γ, after a search for lower electronic states, which also tries spin in the main method, and in the others if the gap is narrow. A gap is between the last filled and the first empty level there, a defect's included. The smooth cutoff is centred at 570 eV, or 510 eV in HSE06. The cell's size and c/a are free, and it keeps its hexagonal shape. The cations are in one fixed quasi-random arrangement. Coordinations are Hoppe's effective ones, with their weighted bond lengths. The dopants' and vacancies' sites aren't searched again in the reversed state, so it can differ in energy. Uniform reversal is a climbing elastic band on which the columns of atoms along c are held in step. The atoms are otherwise free. A barrier is its top over the starting state. That top wasn't tested for a second unstable direction, so a lower way may lie beside it. The polarisation is half the charge that a reversal moves along c, by Berry phases. Those phases, and the images' and the reversed state's energies, are at (¼, ¼, ¼). The steepest slope is the field along c at which the band's own path would run downhill throughout. Nothing is relaxed in a field, so it only estimates the intrinsic coercive field. Real films switch by nuclei and moving walls, at lower fields. The free path holds no atoms, and its barrier depends on the cell's size. It was searched with PET-MAD, on which its way between the saddles rests. The other methods have only the saddle that is highest in the main one.", "known_errors": ["The checks against measurements give mean differences, for r²SCAN+rVV10 unless another method is named. Our marks were set beforehand. A value's is in brackets, and changes between compositions or stresses have to be within 50% of their size, with 80% going the right way.", "The polarisation, against the remanent one of AlScN, AlBN, AlYN, AlGdN, GaScN and ZnMgO films: 7% off on 15 values (mark 10%); the changes are 37% off; 6 of 6 go the right way. This met our marks.", "The steepest slope of a uniform reversal's energy against its polarisation, in stress-free cells, against alloy films' coercive fields: 4.0 times as large on 9 values (mark 50%). This missed our marks. In clamped AlScN it's 6 times. Films switch by nuclei and moving walls.", "That slope's relative changes, against those of coercive fields: the changes are 39% off; 12 of 14 go the right way. This met our marks.", "Barriers have no measured values. Other dopants weren't checked, nor the effects of vacancies.", "VASP's r²SCAN+rVV10 differs by 1% on 6 barriers (of 228 meV per formula unit on average).", "In undoped crystals, on 24 barriers (of 409 meV per formula unit on average), the differences from the RPA are 3% for r²SCAN+rVV10, 4% for r²SCAN, 8% for PBEsol, 4% for LDA and 2% for HSE06.", "The free path is searched twice, the second time harder, and the lower sound one is kept. ", "Our DFT code warns that the Berry phases' mesh is coarse, but 2×2×4 k-points changed 7 polarisations by 0.2% at most.", "Another quasi-random arrangement of the dopants changed 12 uniform barriers by 4% on average, and 19 meV per formula unit at most."], "starting_state": {"r²SCAN+rVV10": {"a_A": 3.23, "c_A": 4.987, "c_over_a": 1.544, "mean_u": 0.3927, "least_and_most_buckling_of_a_column_A": [0.31, 0.65], "volume_per_cation_site_A3": 22.53, "by_element": {"Al": {"coordination": 3.9, "bond_A": 1.897, "bader_charge_e": 2.49}, "Si": {"coordination": 3.9, "bond_A": 1.778, "bader_charge_e": 3.14}, "Sc": {"coordination": 4.0, "bond_A": 2.077, "bader_charge_e": 1.88}, "Mg": {"coordination": 4.0, "bond_A": 2.058, "bader_charge_e": 1.7}, "N": {"coordination": 3.6, "bond_A": 1.917, "bader_charge_e": -2.33}}}, "gap_eV": {"r²SCAN+rVV10": 3.06, "HSE06": 3.99}}, "uniform_reversal": {"by the layered hexagonal structure": {"motion": "Each buckled layer flattens, and buckles the other way.", "barrier_meV_per_formula_unit": {"r²SCAN+rVV10": 128.4, "r²SCAN": 137.8, "PBEsol": 94.9, "LDA": 88.3, "HSE06": 127.1}, "polarisation_uC_per_cm2": {"r²SCAN+rVV10": 114.9, "r²SCAN": 115.4, "PBEsol": 113.7, "LDA": 114.4}, "steepest_slope_as_a_field_there_and_back_MV_per_cm": {"r²SCAN+rVV10": [16.9, 16.9], "r²SCAN": [18.1, 18.0], "PBEsol": [13.2, 13.1], "LDA": [12.6, 12.7]}, "reversed_state's_energy_meV_per_formula_unit": {"r²SCAN+rVV10": 13.8, "r²SCAN": 13.6, "PBEsol": 12.2, "LDA": 12.5}, "r²SCAN+rVV10": {"anions'_mean_travel_against_the_cations_A": 1.067, "effective_charge_of_an_anion_over_that_travel_e": -3.03, "images": {"charge_switched_uC_per_cm2": [0.0, 7.3, 18.9, 36.0, 60.3, 92.8, 120.0, 148.2, 176.7, 197.7, 212.3, 222.3, 229.9], "energy_meV_per_formula_unit": [0.0, 8.2, 34.0, 72.4, 108.4, 121.6, 122.4, 128.0, 112.6, 77.5, 43.5, 21.9, 13.8], "largest_force_left_eV_per_A": 0.03}}, "top": {"r²SCAN+rVV10": {"a_A": 3.377, "c_A": 4.344, "c_over_a": 1.286, "mean_u": 0.5281, "least_and_most_buckling_of_a_column_A": [-0.15, -0.08], "volume_per_cation_site_A3": 21.45, "by_element": {"Al": {"coordination": 4.2, "bond_A": 1.943, "bader_charge_e": 2.51}, "Si": {"coordination": 4.0, "bond_A": 1.816, "bader_charge_e": 3.12}, "Sc": {"coordination": 4.7, "bond_A": 2.104, "bader_charge_e": 1.88}, "Mg": {"coordination": 4.5, "bond_A": 2.084, "bader_charge_e": 1.7}, "N": {"coordination": 4.1, "bond_A": 1.965, "bader_charge_e": -2.34}}}, "gap_eV": {"r²SCAN+rVV10": 2.26, "HSE06": 3.11}}}}, "lowest_free_path_found": {"search": "PET-MAD relaxed 10 paths, towards 1 reversed state. The one that was kept, by its r²SCAN+rVV10 top, began as the route by the layered hexagonal structure, taken by single columns. It has 18 high summits in PET-MAD, of which r²SCAN+rVV10 refined 2.", "barrier_meV_per_formula_unit": {"r²SCAN+rVV10": 68.2, "r²SCAN": 67.6, "PBEsol": 61.4, "LDA": 61.2, "HSE06": 65.8}, "r²SCAN+rVV10": {"barrier_eV_per_cell": 3.27, "barrier_over_the_lowest_uniform_one": 0.53, "columns_at_the_top": {"under a fifth of the way": 7, "on their way": 2, "over four fifths of the way": 15}}, "top": {"r²SCAN+rVV10": {"a_A": 3.267, "c_A": 4.888, "c_over_a": 1.496, "mean_u": 0.5351, "least_and_most_buckling_of_a_column_A": [-0.62, 0.56], "volume_per_cation_site_A3": 22.59, "by_element": {"Al": {"coordination": 3.9, "bond_A": 1.897, "bader_charge_e": 2.5}, "Si": {"coordination": 4.0, "bond_A": 1.777, "bader_charge_e": 3.15}, "Sc": {"coordination": 4.0, "bond_A": 2.081, "bader_charge_e": 1.89}, "Mg": {"coordination": 3.8, "bond_A": 2.057, "bader_charge_e": 1.7}, "N": {"coordination": 3.6, "bond_A": 1.916, "bader_charge_e": -2.33}}}, "gap_eV": {"r²SCAN+rVV10": 2.88, "HSE06": 3.73}}}, "changes": {"from": "AlN with Sc on 25% of the cation sites, stress-free", "the barrier to uniform reversal by the layered hexagonal structure, in meV per formula unit": {"r²SCAN+rVV10": 11.0, "r²SCAN": 11.0, "PBEsol": 9.5, "LDA": 8.5, "HSE06": 11.8, "methods_agree_on_the_sign": "yes"}, "the barrier on the lowest free path found, in meV per formula unit": {"r²SCAN+rVV10": -7.0, "r²SCAN": -5.6, "PBEsol": -10.0, "LDA": -12.2, "HSE06": -6.5, "methods_agree_on_the_sign": "yes"}, "the polarisation that reverses by the layered hexagonal structure, in μC/cm²": {"r²SCAN+rVV10": -2.0, "r²SCAN": -1.9, "PBEsol": -1.9, "LDA": -2.2, "methods_agree_on_the_sign": "yes"}}, "r²SCAN+rVV10_structure_at_the_top_by_the_layered_hexagonal_structure": {"cell_A": [[10.131, 0.0, 0.0], [0.0, 11.698, 0.0], [0.0, 0.0, 8.688]], "fractional_positions": {"Al": "0.9973 0.0029 0.9621; 0.1563 0.2524 0.9781; 0.9956 0.1621 0.2101; 0.1629 0.4125 0.2067; 0.0025 0.0036 0.4669; 0.9978 0.1701 0.7203; 0.9962 0.4967 0.9751; 0.1616 0.9222 0.2185; 0.9996 0.4971 0.4558; 0.1615 0.7505 0.4609; 0.9964 0.6641 0.7150; 0.1595 0.9190 0.7120; 0.3293 0.1702 0.2127; 0.4961 0.4154 0.2098; 0.5025 0.2559 0.4617; 0.3251 0.4958 0.9651; 0.5082 0.7453 0.9611; 0.5048 0.9191 0.2175; 0.5039 0.7490 0.4698; 0.5095 0.9146 0.7132; 0.8372 0.2495 0.9611; 0.6709 0.1623 0.2290; 0.8353 0.2497 0.4708; 0.6691 0.1652 0.7026; 0.8355 0.7517 0.9679; 0.8392 0.9193 0.2296; 0.6674 0.4991 0.4638; 0.8366 0.9188 0.6984", "Si": "0.1573 0.2505 0.4536; 0.1502 0.4103 0.7224; 0.8396 0.4173 0.7118; 0.6801 0.6696 0.7096", "Sc": "0.1556 0.7520 0.9730; 0.3317 0.9972 0.9686; 0.5062 0.2495 0.9773; 0.3335 0.9985 0.4683; 0.3254 0.1742 0.7218; 0.5062 0.4204 0.7263; 0.3361 0.6676 0.2180; 0.3242 0.4912 0.4679; 0.3296 0.6703 0.7175; 0.6775 0.9958 0.9697; 0.8318 0.4085 0.2172; 0.6718 0.6716 0.2200", "Mg": "0.9991 0.6658 0.2167; 0.6698 0.9993 0.4662; 0.6734 0.5040 0.9706; 0.8436 0.7510 0.4630", "N": "0.0028 0.0061 0.2333; 0.1582 0.2492 0.2300; 0.0118 0.1719 0.4849; 0.1456 0.3968 0.4884; 0.0004 0.0079 0.7273; 0.1475 0.2633 0.7361; 0.9968 0.1677 0.9766; 0.1596 0.4152 0.9755; 0.0089 0.4921 0.2293; 0.1671 0.7621 0.2323; 0.0150 0.6522 0.4940; 0.1567 0.9136 0.4800; 0.9979 0.4856 0.7311; 0.1540 0.7581 0.7274; 0.9868 0.6545 0.9639; 0.1535 0.9257 0.9829; 0.3351 0.0056 0.2288; 0.4983 0.2483 0.2352; 0.3161 0.1898 0.4745; 0.5070 0.4158 0.4835; 0.3322 0.9941 0.7268; 0.5102 0.2456 0.7277; 0.3177 0.1767 0.9861; 0.4908 0.4240 0.9784; 0.3262 0.4826 0.2269; 0.5019 0.7618 0.2359; 0.3335 0.6709 0.4793; 0.5009 0.9065 0.4881; 0.3010 0.4857 0.7316; 0.5238 0.7439 0.7267; 0.3424 0.6594 0.9744; 0.5012 0.9034 0.9756; 0.6673 0.0002 0.2276; 0.8372 0.2358 0.2420; 0.6662 0.1784 0.4769; 0.8360 0.4164 0.4916; 0.6720 0.0027 0.7257; 0.8337 0.2594 0.7193; 0.6839 0.1720 0.9871; 0.8435 0.4072 0.9687; 0.6554 0.4923 0.2388; 0.8379 0.7614 0.2243; 0.6625 0.6598 0.4933; 0.8479 0.9247 0.4792; 0.6964 0.5093 0.7239; 0.8289 0.7493 0.7302; 0.6718 0.6755 0.9680; 0.8512 0.9117 0.9805"}}, "run_times": ["one route's r²SCAN+rVV10 relaxations and elastic bands in our DFT code, with starts and steps from PET-MAD (96 atoms): 651 s on 8 vCPUs (AMD EPYC 9755).", "a search for paths with PET-MAD, and its r²SCAN+rVV10 saddles in our DFT code, 2 runs (96 atoms): 2,189 to 4,330 s each on 16 vCPUs (Intel Xeon 6975P-C).", "r²SCAN+rVV10 single points in our DFT code, with a search for lower electronic states and Bader charges (96 atoms): 669 s on 8 vCPUs (AMD EPYC 9755).", "the phases, bands and saddle relaxed again in r²SCAN, in our DFT code, with steps from PET-MAD (96 atoms): 501 s on 8 vCPUs (AMD EPYC 9755).", "r²SCAN single points in our DFT code, with a search for lower electronic states (96 atoms): 352 s on 8 vCPUs (AMD EPYC 9755).", "the phases, bands and saddle relaxed again in PBEsol, in our DFT code, with steps from PET-MAD (96 atoms): 415 s on 8 vCPUs (AMD EPYC 9755).", "PBEsol single points in our DFT code, with a search for lower electronic states (96 atoms): 78 s on 8 vCPUs (AMD EPYC 9755).", "the phases, bands and saddle relaxed again in LDA, in our DFT code, with steps from PET-MAD (96 atoms): 521 s on 8 vCPUs (AMD EPYC 9755).", "LDA single points in our DFT code, with a search for lower electronic states (96 atoms): 67 s on 8 vCPUs (AMD EPYC 9755).", "HSE06 single points in our DFT code, with a search for lower electronic states (96 atoms): 36 s on one H100.", "r²SCAN+rVV10 single points in our DFT code, with a search for lower electronic states and Berry phases (96 atoms): 500 s on 8 vCPUs (AMD EPYC 9755).", "r²SCAN single points in our DFT code, with a search for lower electronic states and Berry phases (96 atoms): 619 s on 8 vCPUs (AMD EPYC 9755).", "PBEsol single points in our DFT code, with a search for lower electronic states and Berry phases (96 atoms): 147 s on 8 vCPUs (AMD EPYC 9755).", "LDA single points in our DFT code, with a search for lower electronic states and Berry phases (96 atoms): 102 s on 8 vCPUs (AMD EPYC 9755)."]}